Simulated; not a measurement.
{"material": "amorphous SiO₂/largely crystalline HfO₂ with an oxide layer of 50% Rb and 50% Sr, at 10.9×10¹⁴ cations/cm²", "family": "thinner and thicker dipole layers between amorphous silica and largely crystalline hafnia", "design": {"dopant": "Rb", "codopant": "Sr", "share": 50, "cations": 12}, "added_cations_1e14_per_cm2": {"Rb": 5.44, "Sr": 5.44}, "method": "Learned potentials made this structure. NEP89 quenched the two films, and PET-MAD relaxed them, and then, with every mass set to 25 u, melted the middle of the stack at 5000 K, held it at 3200 K for 4.5 ps, cooled it to 1400 K in 9 ps and then to 100 K, and relaxed it. r²SCAN at 500 eV (PAW, Γ point, dipole correction) then relaxed it for up to 12 steps, towards 0.12 eV/Å. Atoms tagged 0 stayed where the potentials put them, and those tagged 2 moved as one body. The undoped stacks' and crystalline oxides' values were calculated beforehand in the DFT code, with the same PAW files. A threshold shift is the vacuum step of a blank, which is the same stack with a layer of HfO₂, less this stack's. The blank's layer has as many cations as this one. What HSE06 adds to the blank is taken from a blank with eight. No cell was tested for whether bonds still join the silica to the hafnia.", "check_against_measurements": "At this dose the method failed its check. With La, Al and Y, mean shifts from the blank were 0.37 V off, where predicting no shift gives 0.29, though the three came out in the measured order. From the stack with no layer, which wasn't the check's zero, they were 0.20 V off. The measured values were interpolated or scaled from other doses, and the other elements and quantities are unchecked at this one. No measured shift was compared for Rb. Measured with Sr alone, in other stacks: the most negative of five caps of unknown dose (Kirsch et al., Applied Physics Letters, 2008), whose shifts were 0.25 to 0.6 V in size (Sivasubramani et al., VLSI Symposium 2007).", "limits": "There is no silicon channel, gate metal or fixed charge, and the layer was put at the interface by hand. The potentials have no explicit long-range electrostatics. PET-MAD's energies favour large dipoles more than r²SCAN's do, so it probably exaggerates differences between layers. The slab's free faces can set its gap. The melt's height is fixed by an assumed volume for each oxide, which the added thickness mostly repeats.", "note": "This is one small glass. Its step scatters from glass to glass by 0.6 to 1.2 V, depending on the layer, so only the mean of many is a prediction. A state's shares are as the DFT code divides it among the atoms, and another division would give other shares.", "zero_of_the_shifts": "The blank only adds HfO₂ to HfO₂, which should shift nothing, yet its vacuum step lies 0.41 ± 0.05 V from that of the stack with no layer, for an unknown cause. So the zero of these shifts is unsure by about that much, and those from the blank were mostly more negative than the measured ones.", "threshold_shift_of_all_cells_V": {"mean": -2.36, "standard_error": 0.113, "cells": 120, "mean_from_the_stack_with_no_layer": -1.944}, "r2SCAN": {"vacuum_step_hafnia_less_silica_eV": 2.668, "slab_gap_eV": 1.559, "highest_filled_state_shares": {"O": 0.95, "Si": 0.0, "Hf": 0.04, "Sr": 0.0, "Rb": 0.0}, "lowest_empty_state_shares": {"O": 0.69, "Si": 0.3, "Hf": 0.0, "Sr": 0.01, "Rb": 0.01}, "threshold_shift_V": -3.737, "largest_force_left_eV_per_angstrom": 0.201, "dopants": {"Rb": {"effective_coordination_number": 3.97, "oxygen_bond_angstrom": 2.842, "share_of_its_oxygens_on_Si": 0.35, "share_of_its_oxygens_on_Hf": 0.76}, "Sr": {"effective_coordination_number": 5.09, "oxygen_bond_angstrom": 2.515, "share_of_its_oxygens_on_Si": 0.22, "share_of_its_oxygens_on_Hf": 0.81}}, "Si_O_Si_bridges": 45, "oxygens_on_one_Si": 6, "O_O_bonds": 0}, "HSE06_on_that_structure": {"vacuum_step_hafnia_less_silica_eV": 2.618, "slab_gap_eV": 2.51}, "structure_from_the_learned_potentials": {"cell_angstrom": [10.5, 10.5, 31.0], "elements": "O O Si O Si O Si O O O O Si O Si O O Si O O O O O O Si O O O O Si O O O Si Si Si O O Si O O Si O Si O O Si Si O O Si O Si Si O Si Si O O O O O O O O O O O Si O O Si Si O O Hf Hf O O O Hf Hf O O O O Hf Hf O Hf O Hf Hf O O O O O O O Hf Hf O O O O O O O O O Hf Hf O O O Hf Hf O O Hf O Hf O O O O Hf O Hf Hf O Hf Hf O O O O O Hf O Hf O O O O O O O O Sr O Rb O Sr Rb Rb O Sr Sr O Rb Rb Sr Rb Sr", "tags": "000011001110110101010000001100001000010110110011101011110100011001001010111221221112122122212111212211112111122112121222212221112221122212121221111111111111111111111", "positions_angstrom": [[2.664, 7.051, 7.648], [5.564, 3.476, 8.12], [6.219, 0.589, 7.15], [2.446, 10.055, 9.06], [9.77, 2.62, 13.351], [5.687, 1.581, 13.554], [6.163, 3.412, 6.619], [1.375, 8.033, 5.616], [8.942, 1.756, 10.282], [6.588, 6.115, 10.085], [9.442, 8.568, 11.976], [8.824, 4.387, 7.437], [5.917, 7.322, 14.531], [7.928, 9.2, 11.826], [7.292, 1.156, 8.262], [1.991, 4.457, 13.491], [5.41, 6.345, 6.126], [4.091, 6.772, 10.128], [6.736, 7.254, 5.816], [0.248, 10.487, 10.209], [0.376, 8.959, 7.867], [8.032, 5.595, 8.117], [9.531, 3.603, 8.678], [0.558, 3.048, 8.7], [3.46, 4.846, 8.698], [6.916, 9.828, 6.415], [7.768, 9.85, 10.312], [7.758, 10.452, 12.848], [0.179, 8.973, 6.269], [4.008, 6.889, 5.432], [3.392, 2.081, 8.72], [5.607, 4.732, 5.802], [0.628, 5.226, 13.125], [7.649, 8.38, 6.607], [3.836, 6.4, 8.575], [9.908, 4.815, 6.297], [5.872, 1.86, 6.153], [10.441, 1.428, 10.798], [5.21, 6.528, 7.724], [0.921, 8.079, 10.2], [6.512, 6.807, 13.178], [7.77, 8.082, 8.218], [5.14, 5.689, 10.785], [9.054, 6.752, 10.182], [9.162, 8.438, 5.97], [3.307, 0.58, 8.098], [7.786, 6.768, 9.158], [0.036, 1.465, 12.405], [8.153, 2.488, 12.993], [0.934, 4.253, 6.191], [10.068, 4.045, 12.576], [4.21, 3.451, 8.984], [7.598, 0.916, 9.875], [8.335, 9.072, 19.44], [0.993, 9.398, 9.281], [6.944, 1.395, 12.672], [0.987, 2.714, 5.57], [4.818, 4.051, 10.501], [1.383, 4.032, 7.721], [1.86, 5.415, 5.558], [4.829, 0.07, 7.846], [0.909, 2.656, 10.234], [5.304, 5.913, 12.35], [2.594, 0.757, 6.643], [7.766, 3.491, 6.638], [6.814, 8.09, 12.106], [0.278, 0.039, 5.762], [2.464, 6.873, 6.028], [6.589, 1.564, 11.008], [0.528, 1.597, 7.951], [10.238, 7.439, 11.1], [1.073, 1.298, 6.421], [4.353, 2.212, 19.298], [7.144, 6.385, 17.576], [6.156, 3.436, 19.774], [2.461, 8.701, 25.148], [0.991, 8.704, 23.754], [10.349, 4.544, 16.826], [8.962, 8.712, 23.547], [2.463, 1.699, 25.147], [2.711, 1.372, 17.967], [6.409, 1.55, 20.637], [0.35, 8.848, 19.983], [1.315, 10.452, 25.568], [2.427, 0.745, 20.534], [2.462, 5.197, 25.145], [10.379, 3.45, 24.032], [1.11, 0.168, 17.666], [7.716, 5.203, 25.132], [3.76, 6.95, 25.517], [5.125, 6.952, 24.042], [0.983, 2.177, 20.763], [3.759, 10.45, 25.522], [2.591, 3.331, 21.324], [7.741, 3.725, 21.063], [9.694, 7.808, 17.452], [8.962, 1.702, 23.55], [4.169, 0.334, 17.223], [0.994, 5.2, 23.749], [5.123, 10.451, 24.044], [3.804, 5.182, 21.348], [2.404, 2.587, 16.384], [5.41, 8.872, 19.606], [2.526, 6.373, 20.526], [3.708, 8.705, 23.561], [7.656, 10.039, 21.693], [10.186, 6.966, 21.971], [6.98, 2.934, 18.095], [5.06, 3.431, 21.925], [6.237, 8.703, 23.748], [5.126, 3.451, 24.041], [8.325, 7.081, 18.865], [10.261, 3.549, 21.869], [6.24, 1.7, 23.755], [4.948, 5.021, 19.724], [10.381, 6.952, 24.03], [6.133, 8.616, 21.308], [9.012, 6.955, 25.5], [6.569, 10.45, 25.566], [7.714, 8.703, 25.133], [8.965, 5.204, 23.546], [9.974, 9.643, 18.263], [1.315, 3.452, 25.568], [9.011, 10.454, 25.51], [3.711, 1.698, 23.561], [10.255, 0.066, 21.997], [9.374, 8.811, 21.337], [8.662, 0.189, 17.179], [7.717, 1.7, 25.137], [10.377, 10.454, 24.034], [3.76, 3.447, 25.517], [4.148, 1.673, 21.264], [8.253, 1.489, 21.493], [6.24, 5.203, 23.747], [6.57, 3.455, 25.562], [1.318, 6.949, 25.563], [7.749, 7.117, 20.988], [9.01, 3.453, 25.503], [9.035, 5.225, 21.431], [3.711, 5.198, 23.561], [1.394, 4.194, 15.714], [0.993, 1.703, 23.752], [6.571, 6.954, 25.561], [4.852, 10.303, 21.944], [7.798, 5.857, 13.2], [9.465, 5.546, 19.518], [0.527, 6.296, 11.885], [4.976, 6.995, 21.946], [2.573, 5.462, 16.53], [6.345, 0.339, 18.498], [9.49, 1.483, 19.982], [5.057, 3.629, 16.278], [0.241, 5.939, 14.48], [2.533, 8.742, 21.225], [3.128, 7.104, 14.456], [6.038, 9.931, 15.357], [10.253, 2.555, 14.824], [9.372, 2.508, 17.737], [8.728, 6.097, 15.771], [1.202, 2.833, 18.967], [3.289, 2.298, 12.571], [0.08, 10.254, 15.043], [1.26, 5.397, 18.749], [4.542, 7.033, 17.921], [8.03, 4.372, 11.345]]}, "structure_after_r2SCAN": {"cell_angstrom": [10.5, 10.5, 31.0], "elements": "O O Si O Si O Si O O O O Si O Si O O Si O O O O O O Si O O O O Si O O O Si Si Si O O Si O O Si O Si O O Si Si O O Si O Si Si O Si Si O O O O O O O O O O O Si O O Si Si O O Hf Hf O O O Hf Hf O O O O Hf Hf O Hf O Hf Hf O O O O O O O Hf Hf O O O O O O O O O Hf Hf O O O Hf Hf O O Hf O Hf O O O O Hf O Hf Hf O Hf Hf O O O O O Hf O Hf O O O O O O O O Sr O Rb O Sr Rb Rb O Sr Sr O Rb Rb Sr Rb Sr", "tags": "000011001110110101010000001100001000010110110011101011110100011001001010111221221112122122212111212211112111122112121222212221112221122212121221111111111111111111111", "positions_angstrom": [[2.664, 7.051, 7.648], [5.564, 3.476, 8.12], [6.219, 0.589, 7.15], [2.446, 10.055, 9.06], [9.688, 2.632, 13.305], [5.618, 1.549, 13.55], [6.163, 3.412, 6.619], [1.375, 8.033, 5.616], [8.956, 1.717, 10.24], [6.575, 6.123, 10.068], [9.391, 8.6, 11.971], [8.824, 4.387, 7.437], [5.353, 7.808, 14.323], [7.883, 9.218, 11.797], [7.292, 1.156, 8.262], [1.768, 4.55, 13.828], [5.41, 6.345, 6.126], [4.079, 6.806, 10.106], [6.736, 7.254, 5.816], [0.286, 10.486, 10.239], [0.376, 8.959, 7.867], [8.032, 5.595, 8.117], [9.531, 3.603, 8.678], [0.558, 3.048, 8.7], [3.46, 4.846, 8.698], [6.916, 9.828, 6.415], [7.758, 9.842, 10.271], [7.696, 10.447, 12.827], [0.179, 8.973, 6.269], [4.008, 6.889, 5.432], [3.392, 2.081, 8.72], [5.607, 4.732, 5.802], [0.425, 5.244, 13.33], [7.649, 8.38, 6.607], [3.836, 6.4, 8.575], [9.908, 4.815, 6.297], [5.872, 1.86, 6.153], [10.442, 1.438, 10.807], [5.21, 6.528, 7.724], [0.892, 8.048, 10.212], [6.205, 7.087, 13.243], [7.77, 8.082, 8.218], [5.114, 5.706, 10.763], [9.054, 6.74, 10.226], [9.162, 8.438, 5.97], [3.307, 0.58, 8.098], [7.802, 6.755, 9.184], [-0.014, 1.485, 12.409], [8.072, 2.474, 12.958], [0.934, 4.253, 6.191], [9.957, 4.087, 12.557], [4.21, 3.451, 8.984], [7.594, 0.919, 9.883], [7.688, 9.121, 19.675], [0.992, 9.385, 9.311], [6.856, 1.369, 12.649], [0.987, 2.714, 5.57], [4.83, 4.083, 10.469], [1.383, 4.032, 7.721], [1.86, 5.415, 5.558], [4.829, 0.07, 7.846], [0.91, 2.649, 10.217], [5.299, 5.937, 12.32], [2.594, 0.757, 6.643], [7.766, 3.491, 6.638], [6.755, 8.108, 12.012], [0.278, 0.039, 5.762], [2.464, 6.873, 6.028], [6.553, 1.532, 10.981], [0.528, 1.597, 7.951], [10.218, 7.449, 11.172], [1.073, 1.298, 6.421], [3.544, 2.082, 19.722], [6.401, 6.594, 17.734], [5.403, 3.427, 20.354], [1.618, 8.713, 25.561], [0.148, 8.716, 24.168], [9.624, 4.499, 17.051], [8.119, 8.724, 23.96], [1.62, 1.711, 25.56], [2.121, 1.435, 18.286], [5.621, 1.54, 21.105], [-0.386, 8.858, 20.449], [0.473, 10.464, 25.982], [1.571, 0.741, 21.194], [1.619, 5.209, 25.558], [9.536, 3.462, 24.445], [0.739, -0.053, 18.137], [6.873, 5.215, 25.545], [2.917, 6.962, 25.931], [4.282, 6.964, 24.455], [0.216, 2.224, 21.14], [2.916, 10.462, 25.936], [1.792, 3.396, 21.688], [6.956, 3.731, 21.591], [9.126, 7.682, 17.922], [8.119, 1.714, 23.963], [3.613, 0.618, 17.288], [0.151, 5.212, 24.162], [4.28, 10.463, 24.458], [2.976, 5.192, 21.736], [1.734, 2.657, 16.728], [4.68, 8.946, 19.982], [1.741, 6.382, 20.833], [2.865, 8.717, 23.975], [6.834, 9.991, 22.002], [9.347, 6.96, 22.352], [6.224, 2.941, 18.646], [4.241, 3.448, 22.315], [5.395, 8.714, 24.162], [4.283, 3.462, 24.455], [7.487, 7.131, 19.212], [9.514, 3.616, 22.256], [5.397, 1.712, 24.168], [4.164, 4.987, 20.108], [9.538, 6.964, 24.444], [5.275, 8.632, 21.738], [8.17, 6.967, 25.913], [5.726, 10.461, 25.98], [6.872, 8.715, 25.547], [8.123, 5.215, 23.96], [9.441, 9.556, 18.647], [0.472, 3.464, 25.982], [8.168, 10.466, 25.923], [2.869, 1.71, 23.974], [9.329, 0.086, 22.398], [8.547, 8.8, 21.726], [8.352, 0.249, 17.441], [6.874, 1.712, 25.551], [9.534, 10.466, 24.448], [2.917, 3.459, 25.931], [3.31, 1.649, 21.744], [7.486, 1.436, 21.948], [5.397, 5.215, 24.161], [5.728, 3.467, 25.976], [0.475, 6.961, 25.976], [6.914, 7.23, 21.286], [8.167, 3.465, 25.916], [8.299, 5.201, 21.847], [2.869, 5.209, 23.975], [0.748, 4.262, 16.028], [0.151, 1.714, 24.166], [5.728, 6.965, 25.975], [4.029, 10.295, 22.353], [7.455, 6.174, 13.666], [8.543, 5.522, 19.861], [0.45, 6.395, 12.12], [4.122, 7.005, 22.328], [1.818, 5.579, 16.925], [5.575, 0.42, 18.936], [8.716, 1.606, 20.431], [4.391, 4.202, 17.179], [-0.261, 5.821, 14.635], [1.694, 8.74, 21.766], [2.777, 7.147, 14.9], [6.03, 10.11, 15.709], [10.105, 2.617, 14.796], [8.604, 2.605, 18.26], [8.258, 6.238, 16.103], [0.507, 2.753, 19.286], [3.134, 1.896, 14.514], [-0.124, 10.551, 15.561], [0.352, 5.581, 19.072], [3.563, 7.193, 18.538], [7.719, 4.664, 11.931]]}, "run_times": ["melt and quench of 2 cells with the learned potential PET-MAD, 64 runs (165 atoms): 2,137 to 5,387 s each on 4 vCPUs (AMD EPYC, Intel Xeon).", "r²SCAN relaxation, 121 runs (165 atoms): 129 to 1,321 s each on 16 vCPUs (AMD EPYC, Intel Xeon).", "HSE06 single point, 4 runs (165 atoms): 450 to 978 s each on 16 vCPUs (AMD EPYC, Intel Xeon)."]}